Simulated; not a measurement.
{"formula": "CoNiPd", "space_group": "I4mm", "property": "magnetocrystalline anisotropy and orbital moments", "method": {"name": "r²SCAN with spin–orbit coupling, in the projected form, by second variation, summed by tetrahedra", "program": "dft", "known_error": "On 20 ferromagnetic metals in our tests, given their measured structures and orders, it had the measured easy direction for 16 and the anisotropy constant within a factor of two for 10, but another order can reverse its sign. r²SCAN has no unique form for spins that can tilt. On 60 random magnets with small cells, in the DFT code but with smearing, older PAW data and coarser k-meshes, the spin–orbit part in its multicollinear form, which we trust less, differed from the projected form's by a median of 21%, and had the other sign for 6. In the projected form, second variation came within 10% of self-consistent runs for 56 of the 58 of those that had both."}, "notes": ["The anisotropy field is 2K/M, the magnetic hardness is √(K/μ₀M²), and the bound on the energy product is for a coercivity as large as that field.", "The anisotropy is for 0 K, and includes the dipolar energy. We haven't tested the orbital moments against measurements.", "The remaining notes are on the crystal's structure and ground state.", "r²SCAN puts the magnetic metals Cr, Fe and Co too low in energy beside many of their compounds, so one that has been made can seem unstable, most of all where that element is among its competing phases.", "r²SCAN can give a metal moments that are too large, or that the real one lacks, and can choose the wrong order."], "structure": {"cell": {"a": 2.607, "c": 10.763}, "sites": [["Co", "2a", 0, 0, 0], ["Ni", "2a", 0, 0, 0.3507], ["Pd", "2a", 0, 0, 0.6746]], "relaxed_in": "r²SCAN", "starting_structure": "a calculated one from the Alexandria database"}, "values": {"anisotropy_constant_MJ_per_m3": 1.06, "anisotropy_energy_meV_per_magnetic_atom": 0.12, "easy_axis": "c", "direction_is_clear_of_the_k_point_error": true, "anisotropy_field_T": 2.8, "magnetic_hardness_parameter": 1.22, "bound_on_the_energy_product_kJ_per_m3": 179, "spin_magnetisation_T": 0.95, "orbital_moments_μB": {"spins along c": {"Co": 0.105, "Ni": 0.06, "Pd": 0.03}, "spins along a": {"Co": 0.084, "Ni": 0.05, "Pd": 0.025}}}, "ground_state": {"method": "r²SCAN", "program": "dft", "energy_above_hull_meV_per_atom": 65, "magnetic_order": "ferromagnetic"}, "notes_on_the_results": {"notes": ["Spin–orbit coupling is added to the collinear state by second variation. In r²SCAN the spin moments within atomic spheres are Co 2.10, Ni 0.83, Pd 0.28 μB. The magnetic atoms are taken to be those of Co and Ni.", "The easy axis is c. Spins at right angles to it, along a, cost 0.122 meV per magnetic atom more, so K = 1.06 MJ/m³, to within about 0.04 from the k-points and how they are summed.", "In meV per magnetic atom, the energy along a less that along c is made of +0.132 from spin–orbit coupling in second variation with smearing, +0.004 from removing the smearing and −0.015 from the dipolar fields between the atoms (without a sample's shape). Half the change in each element's spin–orbit energy is Co +0.123, Ni −0.003, Pd +0.011. That splits what two elements cause together equally between them, and would add up to the first part if second order were exact.", "Orbital moments are means over a site's atoms, projected on orthogonalised (Löwdin) atomic orbitals, in second variation, and positive where parallel to the atom's spin.", "The dipolar part is summed over the spin density of the run without spin–orbit coupling. It leaves out each atom's field on itself, taking an atom to be all the points that lie nearest to it. With touching spheres as the atoms, it would be −0.014 meV per magnetic atom, in place of −0.015.", "In its projected form, r²SCAN sees the spin density only along the direction that is being tested, so a tilt of the spins away from that direction has no exchange field.", "The finest k-mesh has 30,375 points. The directions' energies are summed on it by tetrahedra, which have no smearing but converge more slowly with the k-mesh. The density, the spin and orbital moments and the elements' shares have a Gaussian smearing of 0.1 eV. The PAW data and the cutoff, of 561 eV, are the defaults of the DFT code."]}, "run_times": {"this_property": ["r²SCAN single point (3 atoms, 1,125 k-points, spin-polarised): 15 s on 4 vCPUs (Intel Xeon).", "NumPy and SciPy, dipolar sum over the spin density: 1 s on 4 vCPUs (Intel Xeon).", "r²SCAN single point with force-theorem magnetic anisotropy, continued from the converged state, 2 runs (3 atoms, 1,125 k-points, spin-polarised): 1.7 min (9,000-point k-mesh for the non-self-consistent bands) and 3.7 min (30,375-point k-mesh for the non-self-consistent bands) on 4 vCPUs (Intel Xeon).", "Together these used 23 vCPU-minutes."]}}